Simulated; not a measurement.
{"formula": "Sr2Nb5O9", "space_group": "P4/mmm", "property": "electric field gradients and quadrupole couplings", "method": {"name": "r²SCAN", "program": "dft", "known_error": "In our tests on 74 crystals, 83 quadrupole couplings of various elements lay typically 10% from the measured ones, and within 25% four times in five, though small ones can be far off."}, "notes": ["The gradients are for atoms at rest. Vzz is the tensor's principal value of largest size. A coupling is the size of eQVzz/h, for the isotope's tabulated quadrupole moment Q (Stone, IAEA, INDC(NDS)-0833, 2021). A site's number counts its element's sites in the structure's order."], "caution": "Some of these results are doubtful; see the notes after them.", "structure": {"cell": {"a": 4.15, "c": 12.037}, "sites": [["Sr", "2g", 0, 0, 0.1696], ["Nb", "1c", 0.5, 0.5, 0], ["Nb", "2e", 0, 0.5, 0.5], ["Nb", "2h", 0.5, 0.5, 0.3353], ["O", "1b", 0, 0, 0.5], ["O", "2f", 0, 0.5, 0], ["O", "2h", 0.5, 0.5, 0.1612], ["O", "4i", 0, 0.5, 0.3226]], "relaxed_in": "r²SCAN", "starting_structure": "a measured one from the Crystallography Open Database"}, "values": {"sites": {"Sr": {"Vzz_1e21_V_per_m2": -0.35, "asymmetry": 0.0, "isotope": "87Sr", "quadrupole_coupling_size_MHz": 2.58, "highest_NQR_line_MHz": 0.43}, "Nb1": {"Vzz_1e21_V_per_m2": -11.6, "asymmetry": 0.0, "Vzz_axis": "along c (towards a neighbouring O)", "isotope": "93Nb", "quadrupole_coupling_size_MHz": 89.6, "highest_NQR_line_MHz": 14.9}, "Nb2": {"Vzz_1e21_V_per_m2": -18.8, "asymmetry": 0.0, "Vzz_axis": "at right angles to c", "isotope": "93Nb", "quadrupole_coupling_size_MHz": 146, "highest_NQR_line_MHz": 24.3}, "Nb3": {"Vzz_1e21_V_per_m2": -9.36, "asymmetry": 0.0, "Vzz_axis": "along c (towards a neighbouring O)", "isotope": "93Nb", "quadrupole_coupling_size_MHz": 72.5, "highest_NQR_line_MHz": 12.1}, "O1": {"Vzz_1e21_V_per_m2": -0.79, "asymmetry": 0.0, "isotope": "17O", "quadrupole_coupling_size_MHz": 0.491, "highest_NQR_line_MHz": 0.147}, "O2": {"Vzz_1e21_V_per_m2": -2.04, "asymmetry": 0.57, "isotope": "17O", "quadrupole_coupling_size_MHz": 1.27, "highest_NQR_line_MHz": 0.36}, "O3": {"Vzz_1e21_V_per_m2": -0.01}, "O4": {"Vzz_1e21_V_per_m2": 0.43, "asymmetry": 0.16, "isotope": "17O", "quadrupole_coupling_size_MHz": 0.268, "highest_NQR_line_MHz": 0.08}}}, "ground_state": {"method": "r²SCAN", "program": "dft", "energy_above_hull_meV_per_atom": 17, "magnetic_order": "none"}, "notes_on_the_results": {"notes": ["By Löwdin's projections, Nb1's d orbitals hold 3.25 electrons, and dxy + dx²−y² − (dxz + dyz)/2 − dz² is +0.10, with z along the axis of Vzz; Nb2's d orbitals hold 3.90 electrons, and dxy + dx²−y² − (dxz + dyz)/2 − dz² is −0.98, with z along the axis of Vzz; Nb3's d orbitals hold 3.66 electrons, and dxy + dx²−y² − (dxz + dyz)/2 − dz² is −0.54, with z along the axis of Vzz. These counts move charge from anions to cations, so they compare only between sites with like neighbours, and to about 0.03 electron. A positive imbalance makes Vzz more positive, but uneven p orbitals, which aren't counted, often outweigh it.", "At Sr, O1, O2, O3 and O4, a coarser mesh of k-points may change the gradient by up to a quarter, or by 0.04 × 10²¹ V/m² where it is small.", "At O3 the asymmetry comes out as 0.00, and 17O's coupling and highest NQR line as 0.0083 and 0.0025 MHz. Only Vzz is given as a value, and it shows only that the gradient is near zero, since in a metal so small a one may be mostly the k-mesh's noise."]}, "run_times": {"this_property": ["r²SCAN single point with electric field gradients (16 atoms, 968 k-points): 9 s on 16 vCPUs (Intel Xeon).", "r²SCAN single point with electric field gradients (16 atoms, 432 k-points): 16 s on 4 vCPUs (AMD EPYC).", "r²SCAN single point (16 atoms, 432 k-points): 45 s on 4 vCPUs (AMD EPYC).", "Together these used 6.5 vCPU-minutes."]}}